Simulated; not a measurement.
{"formula": "LaCe3Y2N6", "space_group": "C2/m", "property": "relaxed structure and formation energy", "method": {"name": "r²SCAN", "program": "dft", "known_error": "On compounds other than oxides and halides in our tests, it missed measured formation enthalpies by 0.06 eV per atom and volumes by 1.6% on average. Its competing phases and elements may have used any of our builds. Put on one zero, their energies agreed within 0.13 meV per atom in nine of ten, but about one magnetic run in fifty ended in another state."}, "notes": ["A learned potential took the relaxation's first steps, and DFT finished it. No distortion of lower symmetry was looked for, except any that an order of spins or orbitals brings, so the crystal may be unstable against one.", "The hull is built from a list of measured and predicted phases of these elements, in the same method. Most of those were relaxed by a learned potential and then loosely by DFT, which in a few left the potential's cell as it was.", "In our tests the cohesive energies of 22 transition metals missed by 0.4 eV per atom on average, and a compound carries its elements' errors in proportion.", "The states at the Fermi level are averaged over about 0.1 eV.", "A label such as Ce1 counts that element's sites, in the structure's order.", "Our list of phases has no other structure of this formula, so none was compared.", "r²SCAN leaves the 4f electron of trivalent Ce at the Fermi level, which can make an insulator a metal. A partly filled 4f shell has several states in r²SCAN, and a calculation can end in one that is up to 0.1 eV per atom above the lowest.", "r²SCAN can give a metal moments that are too large, or that the real one lacks, and can choose the wrong order.", "The moment on Ce is the spin alone, without the orbital moment, which opposes the spin and is usually larger."], "caution": "Some of these results are doubtful; see the notes after them.", "structure": {"cell": {"a": 6.196, "b": 10.73, "c": 6.179, "beta": 109.47}, "sites": [["La", "2a", 0, 0, 0], ["Ce", "2d", 0, 0.5, 0.5], ["Ce", "4h", 0, 0.1675, 0.5], ["Y", "4g", 0, 0.3336, 0], ["N", "4i", 0.2654, 0, 0.7503], ["N", "8j", 0.2417, 0.326, 0.7474]], "relaxed_in": "r²SCAN", "before_relaxation": {"source": "a calculated one from the Alexandria database", "space_group": "C2/m", "cell": {"a": 6.191, "b": 10.719, "c": 6.16, "beta": 109.55}, "sites": [["La", "2a", 0, 0, 0], ["Ce", "2d", 0, 0.5, 0.5], ["Ce", "4h", 0, 0.1671, 0.5], ["Y", "4g", 0, 0.3334, 0], ["N", "4i", 0.2626, 0, 0.7448], ["N", "8j", 0.2405, 0.3264, 0.7428]]}}, "values": {"formation_energy_eV_per_atom": -1.736, "energy_above_hull_meV_per_atom": 23, "cohesive_energy_eV_per_atom": 6.14, "band_gap_eV": 0.0, "states_at_fermi_level_per_eV_per_atom": 0.54, "unenhanced_sommerfeld_coefficient_mJ_per_K2_per_mol_of_atoms": 1.27, "density_g_per_cm3": 7.04, "volume_Å3_per_atom": 16.14, "magnetic_order": "antiferromagnetic", "kind_of_order_is_decided_in_this_method": false, "net_moment_μB_per_formula_unit": 0.0, "dimensions_of_bonding": 3, "is_polar": false, "nearest_neighbours_Å": {"Ce–N": 2.44, "Y–N": 2.49, "La–N": 2.6}, "neighbours": {"La": "6 N (2 at 2.60 and 4 at 2.61 Å), 6 Ce at 3.57 Å and 6 Y at 3.58 Å [LaN₆ octahedron]", "Ce1": "6 N (2 at 2.45 and 4 at 2.56 Å), 6 Ce (2 at 3.57 and 4 at 3.58 Å), 4 Y at 3.57 Å and 2 La at 3.57 Å [CeN₆ octahedron, angles 86 to 94°]", "Ce2": "6 N (2 at 2.44, 2 at 2.56 and 2 at 2.57 Å), 4 Y at 3.57 Å, 6 Ce (3 at 3.57, 2 at 3.58 and 1 at 3.59 Å) and 2 La at 3.57 Å [CeN₆ octahedron]", "Y": "6 N (2 at 2.49 and 4 at 2.50 Å), 6 Ce at 3.57 Å, 3 Y (1 at 3.57 and 2 at 3.58 Å) and 3 La at 3.58 Å [YN₆ octahedron]", "N1": "3 Ce (1 at 2.45 and 2 at 2.57 Å), 2 Y at 2.49 Å and 1 La at 2.60 Å", "N2": "3 Ce (1 at 2.44 and 2 at 2.56 Å), 2 Y at 2.50 Å and 1 La at 2.61 Å"}, "lowest_mixture_of_other_formulas": [{"formula": "CeN", "space_group": "Fm-3m", "share_of_atoms": 0.333, "formation_energy_eV_per_atom": -1.7, "structure_is_from": "the Materials Project"}, {"formula": "YN", "space_group": "Fm-3m", "share_of_atoms": 0.333, "formation_energy_eV_per_atom": -1.959, "structure_is_from": "the Materials Project"}, {"formula": "LaCeN2", "space_group": "R-3m", "share_of_atoms": 0.333, "formation_energy_eV_per_atom": -1.619, "structure_is_from": "the Materials Project"}], "energy_above_that_mixture_meV_per_atom": 23}, "notes_on_the_results": {"notes": ["Through its 6 N, La shares edges with 6 Ce and 6 Y, and corners with 6 Ce. Through its 6 N, each Ce shares edges with 2 La, 6 Ce and 4 Y, and corners with 2 La and 4 Y. Through its 6 N, Y shares edges with 3 La, 6 Ce and 3 Y, and corners with 6 Ce.", "The formation energy is relative to double hcp La, fcc Ce, hcp Y (ferromagnetic in r²SCAN, unlike the real metal; the moments lower that metal by about 40 meV per Y atom) and N₂ molecules.", "The magnetic order is undecided, since the lowest states are too close to rank with confidence."]}, "run_times": {"relaxation_and_ground_state": ["The learned potential PET-MAD, first guess at the structure, which DFT may not use (12 atoms): 13 s on 4 vCPUs (AMD EPYC).", "r²SCAN single point, 2 runs (12 atoms): 36 s (60 k-points, spin-polarised) and 38 s (192 k-points, light settings) on 4 vCPUs (Intel Xeon).", "r²SCAN single point, 20 runs (spin-polarised): from 7 s (12 atoms, 192 k-points, light settings) to 82 s (48 atoms, 60 k-points, light settings) on 16 vCPUs, summing to 8.8 min.", "r²SCAN relaxation (12 atoms, 6×6×6 k-mesh, spin-polarised, 6 steps): 29 s on 16 vCPUs (Intel Xeon).", "r²SCAN single point with band energies (24 atoms, 256 k-points, bands at 180 k-points, spin-polarised): 2.2 min on 16 vCPUs (Intel Xeon).", "Together these used 3.2 vCPU-hours."]}}